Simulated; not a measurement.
{"formula": "Ag2CrO4", "space_group": "I-42m", "property": "spin–orbit splittings at the band edges", "method": {"name": "r²SCAN with spin–orbit coupling", "program": "dft", "known_error": "In our tests on 11 semiconductors with no atom heavier than tellurium, r²SCAN's split-off energies were typically 5% under the measured ones (in Carrier and Wei, arXiv:cond-mat/0403409), while its gaps are usually too narrow, and its spin splittings have had only one test against measurement (Sakano et al., arXiv:1205.3005)."}, "notes": ["The bands, and so the gap, were made self-consistent with spin–orbit coupling, with no atom moved.", "Coordinates of k are in the reciprocal axes of the conventional cell.", "The remaining notes are on the crystal's structure and ground state.", "The gap in r²SCAN is typically 20 to 30% too narrow, by our tests."], "values": {"r²SCAN_gap_without_the_coupling_eV": 1.18, "r²SCAN_gap_with_the_coupling_eV": 1.15, "valence_top_at": "zone-boundary point k = (0, 0, 1)", "conduction_bottom_at": "zone-boundary point k = (0, 0, 1)", "valence_spin_splitting_meV": 0, "valence_spin_splitting_coefficient_α_eV_Å": "under 0.05", "conduction_spin_splitting_meV": 0, "conduction_spin_splitting_coefficient_α_eV_Å": "under 0.05"}, "measured": ["Measured on Ag2CrO4 (Pnma): band gap 1.8 eV.", "Measured on Ag2CrO4 (Pnma): band gap 1.75 eV (powder)."], "structure": {"cell": {"a": 5.496, "c": 7.939}, "sites": [["Ag", "4d", 0, 0.5, 0.25], ["Cr", "2a", 0, 0, 0], ["O", "8i", 0.1751, 0.1751, 0.119]], "relaxed_in": "r²SCAN", "starting_structure": "a calculated one from the Alexandria database"}, "ground_state": {"method": "r²SCAN", "program": "dft", "energy_above_hull_meV_per_atom": 52, "magnetic_order": "none"}, "notes_on_the_results": {"notes": ["Without the coupling, the valence edge at the zone-boundary point k = (0, 0, 1) has three levels within 198 meV. With it, the second pair of levels there lies 136 meV lower than the first, and the third 263 meV lower. The closest fit to one threefold level has a split-off energy of 145 meV. That doesn't count as a value, since the fit misses one of the levels by 16 meV.", "Without the coupling, the conduction edge isn't a threefold level that lies clear of the other bands, so it gets no split-off energy.", "Spins at the valence edge: the band's two branches lie within 1 meV of each other. Near the zone-boundary point k = (0, 0, 1) they have no splitting that is linear in k, or one with a coefficient under 0.05 eV Å.", "Spins at the conduction edge: the band's two branches lie within 1 meV of each other. Near the zone-boundary point k = (0, 0, 1) they have no splitting that is linear in k, or one with a coefficient under 0.05 eV Å. The fit gives about 0.012, which is too small to be resolved here.", "The remaining notes are on the crystal's structure and ground state.", "The crystal lies 52 meV per atom above another structure of this formula, one built by analogy with a form of Ag₂MoO₄, in space group Fd-3m.", "Another structure of this formula, a measured one (COD 1509782) in space group Pnma, lies 50 meV per atom below the crystal."]}, "run_times": {"this_property": ["r²SCAN+SOC single point with band energies (7 atoms, 75 k-points, with a search for the band edges over many further k-points): 16 s on 16 vCPUs (AMD EPYC)."]}}